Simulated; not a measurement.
{"formula": "CaSnTeO6", "space_group": "P-31c", "property": "refractive index and optical absorption", "method": {"name": "r²SCAN by independent particles, moved to HSE06's gap, without excitons, local fields, phonons or spin–orbit coupling", "program": "dft", "known_error": "In our tests on 54 crystals with direct gaps over 1.2 eV, it missed the refractive index measured below the gap by 3% on average, while Abbe numbers were about a quarter too high, and absorption near the edge was often only half the measured."}, "notes": ["If p, d or f levels of Te form a band edge, spin–orbit coupling mixes them, which can brighten a weak or forbidden transition, though not one that parity forbids, and can shrink the spread between polarisations.", "The remaining notes are on the crystal's structure and ground state.", "The gap in r²SCAN is typically 20 to 30% too narrow, by our tests."], "structure": {"cell": {"a": 5.285, "c": 9.99}, "sites": [["Ca", "2b", 0, 0, 0], ["Sn", "2c", "1/3", "2/3", 0.25], ["Te", "2d", "2/3", "1/3", 0.25], ["O", "12i", 0.0191, 0.3767, 0.6413]], "relaxed_in": "r²SCAN", "starting_structure": "a calculated one from the Alexandria database"}, "values": {"refractive_index_at_long_wavelengths": 1.81, "electronic_permittivity": 3.28, "refractive_index_at_589_nm": 1.84, "refractive_index_at_589_nm_by_polarisation": {"across c": 1.86, "along c": 1.79}, "birefringence_at_long_wavelengths": 0.061, "birefringence_at_589_nm": 0.063, "abbe_number": 46, "onset_of_direct_absorption_at_1_per_μm_eV": 5.03, "onset_above_band_gap_eV": 0.41, "onset_of_direct_absorption_at_10_per_μm_eV": 5.75, "direct_absorption_at_589_nm_per_μm": 0, "efficiency_of_an_ideal_solar_cell_0.5_μm_thick_by_direct_absorption_percent": 0.0}, "ground_state": {"method": "r²SCAN", "program": "dft", "energy_above_hull_meV_per_atom": 0, "magnetic_order": "none"}, "notes_on_the_results": {"notes": ["Every transition is moved up by 1.14 eV, which makes the least direct gap 4.75 eV, as in HSE06. The band gap in HSE06 is 4.62 eV, and without phonons nothing is absorbed between the two.", "The transition across r²SCAN's least direct gap, at Γ, is weak: its Kane energy 2|p|²/m is 0.09 eV, as a mean over polarisations (0.14 across c and 0.00 along c). That is summed over the 2 transitions within about 0.03 eV of the lowest. The first transition at that point whose mean Kane energy is 1 eV or more lies 0.29 eV higher.", "Some polarisation reaches 1 per μm at 4.99 eV, and at 5.11 eV all of them do, a spread of 0.12 eV. By axis, it is first reached at 5.11 eV across c and 4.99 eV along c.", "Up to 12 eV, the mean ε₂, smoothed, has peaks of 1.8 at 6.9 eV, 3.3 at 9.3 eV and 7.6 at 10.7 eV.", "The onsets share the error of HSE06's gap. In our tests on crystals other than halides to which it gave 4 to 6 eV, HSE06 missed 14 measured band gaps by 0.4 eV on average, nearly always too narrow, and 28 edges of absorption by as much, either way."]}, "run_times": {"this_property": ["HSE06 single point with band energies (18 atoms, 32 k-points, bands at 1 k-point): 27 s on 16 vCPUs (AMD EPYC).", "r²SCAN single point with independent-particle optics, 2 runs (18 atoms, 75 k-points): 16 s (1 k-point for the optics, 41 empty bands) and 2.3 min (63 empty bands) on 4 vCPUs (AMD EPYC).", "Together these used 18 vCPU-minutes."]}}